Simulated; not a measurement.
{"formula": "Sr3Sn2O7", "space_group": "Cmcm", "property": "vacancy", "of": {"defect": "Sr vacancy", "site": ["Sr", "8g", 0.1868, 0.2387, 0.25], "charge": 0}, "method": {"name": "r²SCAN supercell, relaxed in a fixed cell", "program": "dft", "known_error": "In 25 pure metals the vacancy's energy was 0.3 eV from the measured one on average and up to 1.1 eV off, and five vacancies other than O's in compounds with a gap were 0.2 to 1.1 eV too low; no alloy or metallic compound was checked, and of magnetic compounds only two oxides, whose O vacancies were 0.3 and 0.9 eV too high."}, "notes": ["It is in a supercell of 96 atoms that repeats every 11.6 Å.", "In the compound the chemical potential of Sr is at most its element's, and wherever it is lower, the vacancy costs less by as much.", "Only the neutral defect was calculated, though in a crystal with a gap a charged one may cost less.", "An element's sites are numbered in the order in which the structure lists them.", "The values leave out spin–orbit coupling.", "The remaining notes are on the crystal's structure and ground state.", "The gap in r²SCAN is typically 20 to 30% too narrow, by our tests."], "caution": "Some of these results are doubtful; see the notes after them.", "structure": {"cell": {"a": 20.539, "b": 5.798, "c": 5.722}, "sites": [["Sr", "4c", 0, 0.2468, 0.25], ["Sr", "8g", 0.1868, 0.2387, 0.25], ["Sn", "8g", 0.0985, 0.7489, 0.25], ["O", "4c", 0, 0.6836, 0.25], ["O", "8e", 0.0843, 0, 0], ["O", "8e", 0.3898, 0, 0], ["O", "8g", 0.197, 0.8036, 0.25]], "relaxed_in": "r²SCAN", "starting_structure": "a calculated one from the Materials Project"}, "values": {"formation_energy_with_its_atom_put_in_its_element_eV": 9.5, "the_same_with_no_atom_moved_eV": 10.41, "element_as": "fcc Sr (space group Fm-3m, ferromagnetic in r²SCAN, unlike the real metal; the moments lower that metal by about 8 meV per Sr atom)", "change_of_net_moment_muB": 2.0}, "ground_state": {"method": "r²SCAN", "program": "dft", "energy_above_hull_meV_per_atom": 1, "magnetic_order": "none"}, "notes_on_the_results": {"notes": ["Of the sites that DFT relaxed, the cheapest is Sr2.", "Relaxing moves the nearest atoms: 8 O by between 0.07 Å inwards and 0.42 Å outwards. The distances that shorten by 0.4 Å or more, to under 3.6 Å, are 1 O–Sr from 3.28 to 2.86 Å and 1 O–O from 2.88 to 2.48 Å.", "The crystal's gap in r²SCAN is 3.14 eV, and the vacancy leaves 1.0 empty states in it, about 0.4 eV above the valence band, and 1.0 holes in the valence band or near it.", "Many real oxides, nitrides and halides trap a hole on one or two anions beside a cation's vacancy, and a functional without exact exchange tends to spread it. So such a vacancy's empty levels may lie much deeper in the gap, and nothing here shows that it is a shallow acceptor.", "The vacancy is set against the supercell relaxed without it, which lies 0.11 eV under the undistorted crystal. A learned potential (PET-OMat) gave DFT its first guesses, and found no other low minimum by pushing the atoms around this vacancy. From the undistorted crystal, DFT reached the same energy. Eight further starting structures for DFT had a new bond between two of the vacancy's anions. Those gave no clearly lower form. Also relaxed: Sr2 from a starting structure with bonded anions, 0.44 eV higher (its largest move is O's 1.94 Å and its shortest new contact is O–O at 1.54 Å); Sr1 from its first guess, 0.45 eV higher (its largest move is O's 0.27 Å); Sr2 from a starting structure with bonded anions, 0.76 eV higher (its largest move is O's 1.49 Å and its shortest new contact is O–O at 1.52 Å); Sr1 from a starting structure with bonded anions, 0.95 eV higher; Sr2 from a starting structure with bonded anions, 0.96 eV higher; Sr1 from a starting structure with bonded anions, 1.23 eV higher; Sr2 from a starting structure with bonded anions, 1.25 eV higher; Sr1 from a starting structure with bonded anions, 1.27 eV higher; Sr1 from a starting structure with bonded anions, 1.73 eV higher."]}, "run_times": {"this_property": ["The learned potential PET-OMat, relaxations of a supercell with a vacancy (95 atoms, 2 defect positions): 2.1 min on 16 vCPUs (Intel Xeon).", "r²SCAN relaxation in a fixed cell, 17 runs (4 k-points): from 26 s (95 atoms, 5 steps) to 2.5 min (95 atoms, spin-polarised, 11 steps) on 16 vCPUs, summing to 19 min.", "r²SCAN single point, 34 runs: from 15 s (24 atoms, 64 k-points) to 2.9 min (95 atoms, 16 k-points, spin-polarised) on 16 vCPUs, summing to 28 min.", "r²SCAN single point (24 atoms, 16 k-points): 16 s on 4 vCPUs (AMD EPYC).", "Together these used 13 vCPU-hours.", "Its runs, timed or not, include those on the perfect crystal, but not any shared ones behind its element's energy."]}}